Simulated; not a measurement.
{"formula": "K6Si2O7", "space_group": "P2_1/c", "property": "point defect", "of": {"defect": "N on O's site", "site": ["O", "2a", 0, 0, 0]}, "method": {"name": "r²SCAN supercell at one k-point, searched from several starting structures in PBEsol, corrected for its size, and set against HSE06's band edges", "program": "VASP 6.6.1, with our DFT code for the band edges and the permittivity, and pydefect 0.10.1 for the correction", "known_error": "Twenty-four acceptors' levels were 0.26 eV from measured ones on average, and mostly too deep; formation energies were 0.5 eV off for Schottky and Frenkel pairs, nearly all in halides, and a like calculation of neutral oxygen vacancies was 0.8 eV off."}, "notes": ["The remaining notes are on the crystal's structure and ground state.", "The gap in r²SCAN is typically 20 to 30% too narrow, by our tests."], "caution": "Some of these results are doubtful; see the notes after them.", "values": {"host_band_gap_eV": 5.25, "stable_charges": [1, 0, -1], "transition_levels": [{"charges": "+1/0", "above_valence_band_eV": 0.91, "below_conduction_band_eV": 4.34}, {"charges": "0/-1", "above_valence_band_eV": 2.5, "below_conduction_band_eV": 2.75}], "formation_energy_with_fermi_level_at_valence_band_top_eV": {"+1": 0.63, "0": 1.53, "-1": 4.04}, "formation_energy_with_fermi_level_in_mid_gap_eV": 1.41, "growth_for_these_energies": {"favours_the_defect": "most", "chemical_potentials_from_elements_at_0_K_eV": {"N": -1.03, "O": -4.51}, "in_equilibrium_with": ["elemental K", "N₂ gas at 1000 K and 1 bar", "solid KSiON from our own calculations"]}, "unpaired_electrons": {"+1": 2, "0": 1, "-1": 0}, "capture_of_a_carrier": {"charge_before": 0, "captures": "electron", "zero_phonon_line_eV": 2.75, "relaxation_energy_eV": 1.18, "mean_phonon_energy_meV": 77, "huang_rhys_factor": 15.3, "classical_barrier_to_nonradiative_capture_eV": 0.52, "emission_peak_if_radiative_eV": 1.57, "emission_width_at_300_K_eV": 0.75}}, "structure": {"cell": {"a": 6.436, "b": 8.87, "c": 10.855, "beta": 124.88}, "sites": [["K", "4e", 0.1028, 0.2179, 0.2224], ["K", "4e", 0.2931, 0.5262, 0.0454], ["K", "4e", 0.4708, 0.149, 0.0857], ["Si", "4e", 0.174, 0.636, 0.6263], ["O", "2a", 0, 0, 0], ["O", "4e", 0.0054, 0.2147, 0.4346], ["O", "4e", 0.2391, 0.5818, 0.7878], ["O", "4e", 0.4279, 0.6589, 0.6287]], "relaxed_in": "r²SCAN", "starting_structure": "a measured one from the Crystallography Open Database"}, "ground_state": {"method": "r²SCAN", "program": "our DFT code", "energy_above_hull_meV_per_atom": 0, "magnetic_order": "none"}, "notes_on_the_results": {"notes": ["Charges from +1 to −1 were calculated, in a supercell of 60 atoms whose images lie 10.9 Å apart. There, at one mean-value k-point, away from Γ, VASP relaxed eleven defect structures with PBEsol, and then, with r²SCAN, the best at each charge that the defect held. A relaxation stops, often at its first step in the second functional, once it is predicted to gain under 4 meV more in the first or 8 meV in the second, and that gain is counted. One that runs out of steps may have up to 50 meV left. The size correction (after Kumagai and Oba) uses a static permittivity of 6.3 to 7.8 by axis. Of three sites it is on the one that is lowest at a charge of −1, by 0.84 and 1.10 eV in PBEsol. Its other charges were started only there, and on another site its levels may differ. Of the four sites that O has, only three were calculated.", "Aligned by the mean electrostatic potential, HSE06's valence-band top lies 0.78 eV below r²SCAN's, and its conduction-band bottom 0.22 eV above r²SCAN's, whose gap is 4.24 eV with the supercell's settings. Unless it is said below, a deep level stays put while those edges move, so its depth changes by that edge's shift.", "At a charge of −1, it has 2 Si at 1.68 Å, where O had 2 Si at 1.68 Å. At a charge of 0, with one unpaired electron and 62% of the atoms' spin on one N, it has 2 Si at 1.73 Å, where O had 2 Si at 1.68 Å. At a charge of +1, with two unpaired electrons and 53% of the atoms' spin on one N, it has 2 Si at 1.75 Å, where O had 2 Si at 1.68 Å.", "At a charge of 0 the defect can capture an electron from the conduction-band bottom, which frees 2.75 eV. The atoms then move, by 2.2 amu^½ Å in mass-weighted distance, and give 1.18 eV to phonons, so the emission peaks at 1.57 eV. Of that relaxation, 0.48 eV is the correction for the cell's size, mostly for the ions' polarisation beyond it. The motion and its forces are only those within the cell. By the forces that set off that motion, the phonons' mean energy is 77 meV, and so the Huang–Rhys factor is 15. That makes the band 0.71 eV wide at half its height in the cold, and 0.75 eV at 300 K. The two states' parabolas cross 0.52 eV up, which is the classical barrier to capture without light. Any error in HSE06's gap passes into these energies. Stiff modes rule the phonons' mean energy, so the Huang–Rhys factor is a lower bound. In our tests in GaN, this method's emission peaks were 0.15 to 0.9 eV too low.", "N₂ and O₂ are taken as no richer than at 1000 K and 1 bar, and all else is at 0 K. With the Fermi level less than 1.21 eV below the conduction-band bottom its energy is below zero, so it would form until it had pushed the Fermi level back.", "By this method, the last hole at a charge of +1 is bound hardly more deeply, if at all, than one that traps itself in the perfect crystal, which gains 0.83 eV with its self-interaction avoided. So it may belong or pass to the host, and that charge may not be stable. Each charge's spin was chosen at a k-point that splits degenerate levels, and in PBEsol unless another came close there, so a higher one may be the true one. Only the nearest neighbours are listed, so longer bonds may be left out. HSE06 often makes so wide a gap too narrow, by a few tenths of an eV or, in the widest, by over 2 eV, so levels may lie further from one edge or both than is given, and one just inside the true gap may be missed. The edges' error also passes into the formation energies of charged states, and of those with a shallow or localised carrier."]}, "run_times": {"this_property": ["Our DFT code, r²SCAN single point (30 atoms, 24 k-points): 13 s on 4 vCPUs (AMD EPYC).", "Our DFT code, HSE06 single point (30 atoms, 12 k-points): 91 s on 16 vCPUs (AMD EPYC).", "Our DFT code, r²SCAN single point with band energies (30 atoms, 40 k-points, bands at 4 k-points): 10 s on 16 vCPUs (AMD EPYC).", "Our DFT code, r²SCAN DFPT Γ-point phonons, permittivity and Born charges with their ground state (30 atoms, 24 k-points, further k-points of its own for the field's response): 84 s on 16 vCPUs (AMD EPYC).", "pydefect, finite-size charge corrections, 12 runs: 2 to 5 s each on 4 vCPUs (Intel Xeon), summing to 29 s.", "Its runs, timed or not, include those on the perfect crystal, and any on an element, but not those behind its hull of competing phases."]}}